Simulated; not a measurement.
{"formula": "C8H5CoKO5", "space_group": "C2/c", "property": "magnetic ground state among collinear orders", "method": {"name": "r²SCAN+rVV10", "program": "dft", "known_error": "On insulators without a U in our tests, it told rightly whether a magnet has a net moment or is an antiferromagnet in 124 of 135, missed measured ordered moments by 0.4 μB on average, and gave an order to 9 of 22 that really have none. Its competing phases and elements may have used any of our builds. Put on one zero, their energies agreed within 0.13 meV per atom in nine of ten, but about one magnetic run in fifty ended in another state."}, "notes": ["The moments are spins alone, and a site's is that within a sphere whose radius is about 0.4 of its atom's shortest bond.", "A label such as Co1 counts that element's sites, in the structure's order.", "Without a U, the gap in r²SCAN+rVV10 of a compound with moments on an open d shell can be several times too narrow."], "caution": "Some of these results are doubtful; see the notes after them.", "structure": {"cell": {"a": 20.344, "b": 6.419, "c": 13.196, "beta": 95.32}, "sites": [["K", "8f", 0.0633, 0.5064, 0.387], ["Co", "4a", 0, 0, 0], ["Co", "4e", 0, 0.0763, 0.25], ["H", "8f", 0.0877, 0.015, 0.3817], ["H", "8f", 0.1813, 0.0761, 0.9124], ["H", "8f", 0.1879, 0.2911, 0.3548], ["H", "8f", 0.2034, 0.0604, 0.6795], ["H", "8f", 0.219, 0.2024, 0.0762], ["C", "8f", 0.0848, 0.2456, 0.6535], ["C", "8f", 0.0962, 0.3062, 0.1201], ["C", "8f", 0.1509, 0.3443, 0.6461], ["C", "8f", 0.1554, 0.4455, 0.1194], ["C", "8f", 0.2075, 0.2214, 0.6564], ["C", "8f", 0.2159, 0.3647, 0.0976], ["C", "8f", 0.228, 0.0105, 0.8948], ["C", "8f", 0.232, 0.1954, 0.3638], ["O", "8f", 0.0419, 0.2742, 0.579], ["O", "8f", 0.0481, 0.0947, 0.3869], ["O", "8f", 0.0634, 0.3196, 0.1969], ["O", "8f", 0.0771, 0.1363, 0.7305], ["O", "8f", 0.0843, 0.1871, 0.0448]], "relaxed_in": "r²SCAN+rVV10", "starting_structure": "a measured one from the Crystallography Open Database"}, "values": {"magnetic_order": "ferrimagnetic", "kind_of_order_is_decided_in_this_method": true, "net_moment_μB_per_formula_unit": 0.0, "site_moments_μB": {"Co1": 2.5, "Co2": -2.51}, "list_of_orders": [{"order": "the ground state's order (spins opposed in all of the Co1–Co2 pairs at 3.35 Å, none of the Co1–Co1 pairs at 6.37 Å, none of the Co2–Co2 pairs at 6.70 Å and none of the Co1–Co1 pairs at 10.67 Å)", "energy_meV_per_magnetic_atom": -11.6}, {"order": "spins opposed in all of the Co1–Co2 pairs at 3.35 Å, none of the Co1–Co1 pairs at 6.37 Å, none of the Co2–Co2 pairs at 6.70 Å and all of the Co1–Co1 pairs at 10.67 Å", "energy_meV_per_magnetic_atom": -11.6}, {"order": "spins opposed in all of the Co1–Co2 pairs at 3.35 Å, all of the Co1–Co1 pairs at 6.37 Å, none of the Co2–Co2 pairs at 6.70 Å and half of the Co1–Co1 pairs at 10.67 Å", "energy_meV_per_magnetic_atom": -11.4}, {"order": "parallel spins", "energy_meV_per_magnetic_atom": 0}]}, "ground_state": {"method": "r²SCAN+rVV10", "program": "dft", "energy_above_hull_meV_per_atom": 154}, "notes_on_the_results": {"notes": ["By their coarse meshes of k-points, the list's energies can be several meV off.", "Its opposed Co moments are equal, as in an antiferromagnet, and it counts as ferrimagnetic only because no symmetry relates their sites. Spins are opposed in all of the Co1–Co2 pairs at 3.34 Å.", "This is the lowest state found from 12 collinear starts. The list's distances and energies, per Co, are from rougher runs with fewer k-points, on the structure relaxed from parallel spins. With the two compared states relaxed and with the full k-points, this state lies 17.2 meV per Co below parallel spins. The list leaves out further states, from −6.2 up."]}}